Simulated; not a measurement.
{"pair": "S–Rh", "atomic_numbers": [16, 45], "series": ["Short-range repulsion between S and another atom", "Short-range repulsion between Rh and another atom"], "about": "The energy of two neutral atoms as they're pushed together, over that of the separate atoms in the same method. It sets how an ion scatters and slows in plasma etching, sputtering and implantation. Each value is that of the lowest electronic state found with the nuclei at rest. A real collision can be too fast to stay in that state, and can eject electrons, and in a solid the neighbours change the last few eV.", "method": "All-electron calculations in PySCF, spin-unrestricted, with scalar relativity (spin-free X2C), Gaussian nuclei, density fitting and no spin–orbit coupling. The basis is Dyall's uncontracted all-electron triple-zeta one, to which we added even-tempered diffuse functions, and d and f functions in its gaps. It has no counterpoise correction. Of the functionals, r²SCAN is the main one, and only ωB97M-V has a term for dispersion.", "search": "At each distance r²SCAN searched the spins and the numbers of filled σ, π, δ and φ orbitals, in the like double-zeta basis, with real orbitals and the symmetry C2v. It moved one electron at a time, tried the neighbouring distances' configurations and orbitals, and tried opposite spins on the two atoms. The other methods ranked up to twelve of its configurations within 2 eV of its lowest, in that basis. Its own lowest few and each of theirs were then run in the triple-zeta basis, where each method gives its lowest. They all start from r²SCAN's orbitals, so they can miss a state that it puts higher or lacks, as where Hartree–Fock would part the two spins further, or slide into another of the same symmetry. No solution's stability was tested, so one may be a saddle point, and too high. For each free atom, up to eight within 2 eV were run in every method. A d-block atom was also run from every high-spin filling of its s and d orbitals, and of their hybrids. Under about 100 eV, Hartree–Fock then made a like search of its own for the pair, and gives the lower of its two results. MP2 and CCSD(T) weren't run on that search's states.", "correlated_methods": "CCSD(T) is unrestricted MP2 in the triple-zeta basis, plus the difference between CCSD(T) and MP2 in the double-zeta one, without its highest empty orbitals. For the pair it's the lowest over the configurations that are lowest in r²SCAN, ωB97M-V or MP2. A run with an amplitude over 0.6 has broken down, and isn't counted, for the pair or for an atom. CCSD(T) also needs the same Hartree–Fock determinant in both bases. So under 100 eV it isn't given where a jump in the difference between their MP2 correlation energies suggests otherwise, as at about 0.2% of points. MP2 and CCSD(T) correlate the outer 23 of the 61 electrons, and are given only at distances where a gap still lies between those and the rest. In MP2 tests of four heavy pairs that freeze shallow shells, that raised the repulsion by up to 4% at 20 to 110 eV, and by up to 16% at a few eV.", "formulas": "ZBL, Kr–C and Molière aren't calculations of this pair. They're the general screened Coulomb formulas that simulators of sputtering and implantation use, with the last two on Firsov's screening length, as in SDTrimSP's manual (Mutzke et al., report IPP 2019-02).", "numerical_checks": "A sample of 89 pairs was searched again, about twice as widely. Atoms with open d shells are the hardest to search, and there is one such atom in 39 of those pairs, and two in 14. Of the sample's 1845 distances, the second search was over 0.05 eV lower at 5 (at worst by 0.08 eV, for Mg–La at 2.2 Å, or 4% of its energy of 2.11 eV), and the first at 4 (at worst by 0.12 eV, for Br–Zr at 2 Å, or 7.1% of its energy of -1.67 eV). At 24 test geometries of 12 pairs, a much finer grid, exact integrals on the same density, and dropping fewer nearly dependent functions each moved r²SCAN's repulsion by at most 0.004 eV, and at most 0.7%.", "lab_check": "This sort of pair hasn't been checked against measurements, which we have only for pairs of noble gases. Pairs of noble gases missed our check against 26 curves of 14 pairs, which were fitted to the scattering of fast beams between 1954 and 1974, and mostly come from one review (Leonas, Sov. Phys. Usp. 15, 266 (1973)). At the middles of those curves, from 0.4 to 78 eV, r²SCAN's closest approach is off by a mean 5.4% (the mark was 5%, the signed mean is +3.7% and the worst 13%), CCSD(T)'s by 5.4% and the ZBL formula's by 9.7%. In its changes between pairs, of a mean 0.61 Å, r²SCAN is off by 21% (the mark was a third), with the right sign in 219 of the 222 over 0.1 Å.", "free_atoms_in_r²SCAN": {"S": {"spin": 2, "highest_filled_level_eV": -6.39}, "Rh": {"spin": 3, "highest_filled_level_eV": -4.94, "spin_in_other_methods": {"LDA": 1, "MP2": 1}}}, "energies_eV": [{"distance_Å": 0.25, "r²SCAN": 7773.9, "LDA": 7755.6, "PBE0": 7770.5, "ωB97M-V": 7774.5, "Hartree–Fock": 7783.7, "ZBL": 7802.1, "Kr–C": 7718.9, "Molière": 7685.2}, {"distance_Å": 0.3, "r²SCAN": 5141.6, "LDA": 5125.6, "PBE0": 5139.2, "ωB97M-V": 5142.6, "Hartree–Fock": 5151.7, "MP2": 5147.9, "CCSD(T)": 5148.5, "ZBL": 5082.2, "Kr–C": 5067.3, "Molière": 5211.5}, {"distance_Å": 0.35, "r²SCAN": 3578.9, "LDA": 3564.5, "PBE0": 3576.8, "ωB97M-V": 3579.4, "Hartree–Fock": 3589.4, "MP2": 3584.7, "CCSD(T)": 3585.4, "ZBL": 3453.8, "Kr–C": 3463.2, "Molière": 3699.1}, {"distance_Å": 0.4, "r²SCAN": 2506.9, "LDA": 2495.9, "PBE0": 2505.1, "ωB97M-V": 2506.9, "Hartree–Fock": 2512.9, "MP2": 2509.8, "CCSD(T)": 2510.3, "ZBL": 2426.2, "Kr–C": 2440.5, "Molière": 2712.0}, {"distance_Å": 0.45, "r²SCAN": 1790.1, "LDA": 1781.0, "PBE0": 1788.9, "ωB97M-V": 1790.1, "Hartree–Fock": 1795.0, "MP2": 1791.7, "CCSD(T)": 1792.2, "ZBL": 1750.3, "Kr–C": 1762.5, "Molière": 2035.6}, {"distance_Å": 0.5, "r²SCAN": 1312.8, "LDA": 1304.9, "PBE0": 1312.0, "ωB97M-V": 1312.9, "Hartree–Fock": 1317.6, "MP2": 1313.9, "CCSD(T)": 1314.7, "ZBL": 1290.7, "Kr–C": 1298.9, "Molière": 1554.6}, {"distance_Å": 0.6, "r²SCAN": 751.8, "LDA": 745.4, "PBE0": 751.3, "ωB97M-V": 752.0, "Hartree–Fock": 756.5, "MP2": 752.8, "CCSD(T)": 753.6, "ZBL": 739.0, "Kr–C": 741.0, "Molière": 940.8}, {"distance_Å": 0.7, "r²SCAN": 455.9, "LDA": 450.7, "PBE0": 455.6, "ωB97M-V": 456.1, "Hartree–Fock": 460.3, "MP2": 456.9, "CCSD(T)": 457.6, "ZBL": 445.7, "Kr–C": 445.0, "Molière": 588.7}, {"distance_Å": 0.8, "r²SCAN": 279.9, "LDA": 275.2, "PBE0": 279.7, "ωB97M-V": 280.2, "Hartree–Fock": 285.3, "MP2": 280.4, "CCSD(T)": 281.5, "ZBL": 279.4, "Kr–C": 277.8, "Molière": 376.9}, {"distance_Å": 0.9, "r²SCAN": 167.2, "LDA": 163.4, "PBE0": 167.1, "ωB97M-V": 167.4, "Hartree–Fock": 171.7, "MP2": 167.1, "CCSD(T)": 168.3, "ZBL": 180.5, "Kr–C": 178.6, "Molière": 245.3}, {"distance_Å": 1.0, "r²SCAN": 99.16, "LDA": 96.2, "PBE0": 99.32, "ωB97M-V": 99.69, "Hartree–Fock": 103.3, "MP2": 98.94, "CCSD(T)": 100.1, "ZBL": 119.5, "Kr–C": 117.5, "Molière": 161.7}, {"distance_Å": 1.1, "r²SCAN": 59.03, "LDA": 56.45, "PBE0": 59.2, "ωB97M-V": 59.47, "Hartree–Fock": 62.98, "MP2": 58.53, "CCSD(T)": 59.77, "ZBL": 80.71, "Kr–C": 78.66, "Molière": 107.7}, {"distance_Å": 1.2, "r²SCAN": 34.95, "LDA": 32.6, "PBE0": 35.11, "ωB97M-V": 35.29, "Hartree–Fock": 38.87, "MP2": 34.2, "CCSD(T)": 35.51, "ZBL": 55.52, "Kr–C": 53.38, "Molière": 72.33}, {"distance_Å": 1.3, "r²SCAN": 20.1, "LDA": 17.85, "PBE0": 20.28, "ωB97M-V": 20.38, "Hartree–Fock": 24.12, "MP2": 19.22, "CCSD(T)": 20.56, "ZBL": 38.83, "Kr–C": 36.61, "Molière": 48.92}, {"distance_Å": 1.4, "r²SCAN": 10.71, "LDA": 8.448, "PBE0": 10.92, "ωB97M-V": 10.98, "Hartree–Fock": 14.87, "MP2": 9.718, "CCSD(T)": 11.06, "ZBL": 27.56, "Kr–C": 25.33, "Molière": 33.28}, {"distance_Å": 1.5, "r²SCAN": 4.702, "LDA": 2.546, "PBE0": 4.936, "ωB97M-V": 4.962, "Hartree–Fock": 8.969, "MP2": 3.653, "CCSD(T)": 4.997, "ZBL": 19.83, "Kr–C": 17.65, "Molière": 22.76}, {"distance_Å": 1.6, "r²SCAN": 0.869, "LDA": -1.094, "PBE0": 1.127, "ωB97M-V": 1.132, "Hartree–Fock": 5.193, "MP2": -0.017, "CCSD(T)": 1.237, "ZBL": 14.45, "Kr–C": 12.37, "Molière": 15.63}, {"distance_Å": 1.8, "r²SCAN": -2.888, "LDA": -4.693, "PBE0": -2.608, "ωB97M-V": -2.637, "Hartree–Fock": 1.29, "MP2": -3.564, "CCSD(T)": -2.548, "ZBL": 7.938, "Kr–C": 6.155, "Molière": 7.457}, {"distance_Å": 2.0, "r²SCAN": -3.88, "LDA": -5.572, "PBE0": -3.597, "ωB97M-V": -3.648, "Hartree–Fock": -0.391, "MP2": -4.176, "CCSD(T)": -3.555, "ZBL": 4.535, "Kr–C": 3.107, "Molière": 3.603}], "closest_approach": {"about": "The turning point of a head-on collision with that energy in the centre-of-mass frame, by interpolating each method's energies.", "values": [{"energy_eV": 1, "distance_Å": {"r²SCAN": 1.595, "LDA": 1.536, "PBE0": 1.605, "ωB97M-V": 1.605, "Hartree–Fock": 1.823, "MP2": 1.566, "CCSD(T)": 1.608, "ZBL": 2.599, "Kr–C": 2.339, "Molière": 2.359}, "formulas'_errors_in_%_of_r²SCAN's_distance": {"ZBL": 62.9, "Kr–C": 46.6, "Molière": 47.9}, "of_the_methods_but_Hartree–Fock": {"spread_in_%_of_r²SCAN's_distance": 4.5, "against_ZBL": "all stop the atoms closer together"}}, {"energy_eV": 3, "distance_Å": {"r²SCAN": 1.538, "LDA": 1.49, "PBE0": 1.545, "ωB97M-V": 1.545, "Hartree–Fock": 1.692, "MP2": 1.515, "CCSD(T)": 1.547, "ZBL": 2.156, "Kr–C": 2.01, "Molière": 2.051}, "formulas'_errors_in_%_of_r²SCAN's_distance": {"ZBL": 40.1, "Kr–C": 30.7, "Molière": 33.3}, "of_the_methods_but_Hartree–Fock": {"spread_in_%_of_r²SCAN's_distance": 3.7, "against_ZBL": "all stop the atoms closer together"}}, {"energy_eV": 10, "distance_Å": {"r²SCAN": 1.41, "LDA": 1.38, "PBE0": 1.413, "ωB97M-V": 1.414, "Hartree–Fock": 1.479, "MP2": 1.396, "CCSD(T)": 1.414, "ZBL": 1.721, "Kr–C": 1.66, "Molière": 1.72}, "formulas'_errors_in_%_of_r²SCAN's_distance": {"ZBL": 22.1, "Kr–C": 17.8, "Molière": 22.0}, "of_the_methods_but_Hartree–Fock": {"spread_in_%_of_r²SCAN's_distance": 2.5, "against_ZBL": "all stop the atoms closer together"}}, {"energy_eV": 30, "distance_Å": {"r²SCAN": 1.228, "LDA": 1.215, "PBE0": 1.229, "ωB97M-V": 1.23, "Hartree–Fock": 1.254, "MP2": 1.224, "CCSD(T)": 1.232, "ZBL": 1.375, "Kr–C": 1.354, "Molière": 1.427}, "formulas'_errors_in_%_of_r²SCAN's_distance": {"ZBL": 11.9, "Kr–C": 10.2, "Molière": 16.2}, "of_the_methods_but_Hartree–Fock": {"spread_in_%_of_r²SCAN's_distance": 1.4, "against_ZBL": "all stop the atoms closer together"}}, {"energy_eV": 100, "distance_Å": {"r²SCAN": 0.998, "LDA": 0.993, "PBE0": 0.999, "ωB97M-V": 0.999, "Hartree–Fock": 1.006, "MP2": 0.998, "CCSD(T)": 1.0, "ZBL": 1.045, "Kr–C": 1.04, "Molière": 1.118}, "formulas'_errors_in_%_of_r²SCAN's_distance": {"ZBL": 4.6, "Kr–C": 4.1, "Molière": 12.0}, "of_the_methods_but_Hartree–Fock": {"spread_in_%_of_r²SCAN's_distance": 0.8, "against_ZBL": "all stop the atoms closer together"}}, {"energy_eV": 300, "distance_Å": {"r²SCAN": 0.786, "LDA": 0.783, "PBE0": 0.786, "ωB97M-V": 0.786, "Hartree–Fock": 0.79, "MP2": 0.786, "CCSD(T)": 0.787, "ZBL": 0.784, "Kr–C": 0.783, "Molière": 0.853}, "formulas'_errors_in_%_of_r²SCAN's_distance": {"ZBL": -0.2, "Kr–C": -0.4, "Molière": 8.5}, "of_the_methods_but_Hartree–Fock": {"spread_in_%_of_r²SCAN's_distance": 0.6, "against_ZBL": "they disagree on the sign"}}, {"energy_eV": 1000, "distance_Å": {"r²SCAN": 0.547, "LDA": 0.546, "PBE0": 0.547, "ωB97M-V": 0.547, "Hartree–Fock": 0.548, "MP2": 0.547, "CCSD(T)": 0.548, "ZBL": 0.544, "Kr–C": 0.545, "Molière": 0.587}, "formulas'_errors_in_%_of_r²SCAN's_distance": {"ZBL": -0.5, "Kr–C": -0.3, "Molière": 7.4}, "of_the_methods_but_Hartree–Fock": {"spread_in_%_of_r²SCAN's_distance": 0.3, "against_ZBL": "all stop the atoms farther apart"}}, {"energy_eV": 3000, "distance_Å": {"r²SCAN": 0.3746, "LDA": 0.374, "PBE0": 0.3745, "ωB97M-V": 0.3746, "Hartree–Fock": 0.3749, "MP2": 0.3748, "CCSD(T)": 0.3748, "ZBL": 0.3694, "Kr–C": 0.37, "Molière": 0.3833}, "formulas'_errors_in_%_of_r²SCAN's_distance": {"ZBL": -1.4, "Kr–C": -1.2, "Molière": 2.3}, "of_the_methods_but_Hartree–Fock": {"spread_in_%_of_r²SCAN's_distance": 0.2, "against_ZBL": "all stop the atoms farther apart"}}]}, "momentum_transfer_cross_section": {"about": "The classical scattering integral of 1 − cos θ over the impact area, at that energy in the centre-of-mass frame, by our own quadrature. A calculated curve counts only where it's positive, so the pair's attraction is left out. The nuclear stopping is the energy that the moving atom loses to one at rest, integrated over the impact area, and so is that area times half its loss in a head-on collision. It's for the elements' mean masses, and leaves out electronic stopping.", "values": [{"energy_eV": 100, "area_Å²": {"r²SCAN": 3.6, "LDA": 3.56, "PBE0": 3.61, "ωB97M-V": 3.61, "Hartree–Fock": 3.66, "MP2": 3.6, "CCSD(T)": 3.62, "ZBL": 4.06, "Kr–C": 4.01, "Molière": 4.58}, "formulas'_errors_in_%_of_r²SCAN's_area": {"ZBL": 12.7, "Kr–C": 11.3, "Molière": 27.0}, "nuclear_stopping": {"S on Rh": {"energy_in_the_laboratory_eV": 131, "eV_Å²": {"r²SCAN": 171.0, "ZBL": 193.0}}, "Rh on S": {"energy_in_the_laboratory_eV": 421, "eV_Å²": {"r²SCAN": 549.0, "ZBL": 619.0}}}}, {"energy_eV": 300, "area_Å²": {"r²SCAN": 2.31, "LDA": 2.3, "PBE0": 2.31, "ωB97M-V": 2.32, "Hartree–Fock": 2.33, "MP2": 2.32, "CCSD(T)": 2.32, "ZBL": 2.36, "Kr–C": 2.35, "Molière": 2.77}, "formulas'_errors_in_%_of_r²SCAN's_area": {"ZBL": 2.0, "Kr–C": 1.7, "Molière": 19.8}, "nuclear_stopping": {"S on Rh": {"energy_in_the_laboratory_eV": 393, "eV_Å²": {"r²SCAN": 330.0, "ZBL": 336.0}}, "Rh on S": {"energy_in_the_laboratory_eV": 1263, "eV_Å²": {"r²SCAN": 1060.0, "ZBL": 1080.0}}}}, {"energy_eV": 1000, "area_Å²": {"r²SCAN": 1.21, "LDA": 1.21, "PBE0": 1.21, "ωB97M-V": 1.21, "Hartree–Fock": 1.22, "MP2": 1.22, "CCSD(T)": 1.22, "ZBL": 1.19, "Kr–C": 1.19, "Molière": 1.41}, "formulas'_errors_in_%_of_r²SCAN's_area": {"ZBL": -2.0, "Kr–C": -1.9, "Molière": 15.9}, "nuclear_stopping": {"S on Rh": {"energy_in_the_laboratory_eV": 1312, "eV_Å²": {"r²SCAN": 576.0, "ZBL": 565.0}}, "Rh on S": {"energy_in_the_laboratory_eV": 4210, "eV_Å²": {"r²SCAN": 1850.0, "ZBL": 1810.0}}}}, {"energy_eV": 3000, "area_Å²": {"r²SCAN": 0.588, "LDA": 0.587, "PBE0": 0.588, "ωB97M-V": 0.588, "Hartree–Fock": 0.589, "MP2": 0.589, "CCSD(T)": 0.589, "ZBL": 0.575, "Kr–C": 0.578, "Molière": 0.648}, "formulas'_errors_in_%_of_r²SCAN's_area": {"ZBL": -2.2, "Kr–C": -1.8, "Molière": 10.1}, "nuclear_stopping": {"S on Rh": {"energy_in_the_laboratory_eV": 3935, "eV_Å²": {"r²SCAN": 839.0, "ZBL": 820.0}}, "Rh on S": {"energy_in_the_laboratory_eV": 12629, "eV_Å²": {"r²SCAN": 2690.0, "ZBL": 2630.0}}}}]}, "electronic_states": {"about": "In r²SCAN. The screening is the energy as a share of the bare nuclei's repulsion. The spin is the excess of electrons with one spin over those with the other, or 2S. Where S² is well over S(S + 1), the determinant mixes several spin states, and its spin needn't be the true ground state's. Other methods' spins are given where their lowest configuration's differs. A dipole is positive if the second atom's end is. The next configuration's energy is over the lowest's, and is given only where one that was run lies within 1 eV. It has to differ in its numbers of σ, π, δ or φ electrons, or of doubly filled orbitals.", "values": [{"distance_Å": 0.25, "screening": 0.187, "electrons": "24 σ, 27 π, 10 δ", "spin": 3, "S²": 3.78, "highest_filled_level_eV": -5.95, "dipole_D": -1.1, "starts_tried": 20}, {"distance_Å": 0.3, "screening": 0.149, "electrons": "25 σ, 27 π, 9 δ", "spin": 3, "S²": 4.23, "highest_filled_level_eV": -6.04, "dipole_D": -1.27, "next_configuration_eV": 0.76, "starts_tried": 19}, {"distance_Å": 0.35, "screening": 0.121, "electrons": "26 σ, 27 π, 8 δ", "spin": 1, "S²": 0.85, "highest_filled_level_eV": -6.29, "dipole_D": -1.67, "next_configuration_eV": 0.65, "starts_tried": 14}, {"distance_Å": 0.4, "screening": 0.0967, "electrons": "26 σ, 27 π, 8 δ", "spin": 1, "S²": 0.78, "highest_filled_level_eV": -5.92, "dipole_D": -1.67, "next_configuration_eV": 0.78, "starts_tried": 7}, {"distance_Å": 0.45, "screening": 0.0777, "electrons": "26 σ, 27 π, 8 δ", "spin": 1, "S²": 0.77, "highest_filled_level_eV": -5.99, "dipole_D": -1.53, "next_configuration_eV": 0.03, "starts_tried": 6}, {"distance_Å": 0.5, "screening": 0.0633, "electrons": "25 σ, 28 π, 8 δ", "spin": 1, "S²": 0.76, "highest_filled_level_eV": -6.34, "dipole_D": 0.64, "starts_tried": 6}, {"distance_Å": 0.6, "screening": 0.0435, "electrons": "25 σ, 28 π, 8 δ", "spin": 1, "S²": 0.76, "highest_filled_level_eV": -5.98, "dipole_D": 1.89, "starts_tried": 6}, {"distance_Å": 0.7, "screening": 0.0308, "electrons": "25 σ, 28 π, 8 δ", "spin": 1, "S²": 0.76, "highest_filled_level_eV": -6.38, "dipole_D": 2.81, "starts_tried": 7}, {"distance_Å": 0.8, "screening": 0.0216, "electrons": "26 σ, 27 π, 8 δ", "spin": 1, "S²": 0.76, "highest_filled_level_eV": -5.01, "dipole_D": 3.91, "starts_tried": 12}, {"distance_Å": 0.9, "screening": 0.0145, "electrons": "27 σ, 26 π, 8 δ", "spin": 3, "S²": 3.76, "highest_filled_level_eV": -4.31, "dipole_D": -1.2, "spin_in_other_methods": {"LDA": 1, "PBE0": 1, "ωB97M-V": 1, "MP2": 1, "CCSD(T)": 1}, "next_configuration_eV": 0.03, "starts_tried": 11}, {"distance_Å": 1.0, "screening": 0.00956, "electrons": "27 σ, 26 π, 8 δ", "spin": 3, "S²": 3.76, "highest_filled_level_eV": -4.71, "dipole_D": -0.54, "next_configuration_eV": 0.66, "starts_tried": 11}, {"distance_Å": 1.1, "screening": 0.00626, "electrons": "27 σ, 26 π, 8 δ", "spin": 3, "S²": 3.76, "highest_filled_level_eV": -5.16, "dipole_D": 0.23, "starts_tried": 11}, {"distance_Å": 1.2, "screening": 0.00404, "electrons": "27 σ, 26 π, 8 δ", "spin": 3, "S²": 3.76, "highest_filled_level_eV": -5.03, "dipole_D": 0.82, "next_configuration_eV": 0.7, "starts_tried": 31}, {"distance_Å": 1.3, "screening": 0.00252, "electrons": "27 σ, 26 π, 8 δ", "spin": 3, "S²": 3.76, "highest_filled_level_eV": -4.89, "dipole_D": 1.12, "spin_in_other_methods": {"LDA": 1}, "next_configuration_eV": 0.32, "starts_tried": 35}, {"distance_Å": 1.4, "screening": 0.00145, "electrons": "27 σ, 26 π, 8 δ", "spin": 3, "S²": 3.76, "highest_filled_level_eV": -4.86, "dipole_D": 1.28, "spin_in_other_methods": {"LDA": 1, "MP2": 1, "CCSD(T)": 1}, "next_configuration_eV": 0.15, "starts_tried": 35}, {"distance_Å": 1.5, "screening": 0.00068, "electrons": "27 σ, 26 π, 8 δ", "spin": 3, "S²": 3.76, "highest_filled_level_eV": -4.92, "dipole_D": 1.44, "spin_in_other_methods": {"LDA": 1, "MP2": 1, "CCSD(T)": 1}, "next_configuration_eV": 0.14, "starts_tried": 36}, {"distance_Å": 1.6, "screening": 0.000134, "electrons": "27 σ, 26 π, 8 δ", "spin": 3, "S²": 3.76, "highest_filled_level_eV": -5.03, "dipole_D": 1.65, "spin_in_other_methods": {"LDA": 1}, "next_configuration_eV": 0.22, "starts_tried": 36}, {"distance_Å": 1.8, "screening": -0.000501, "electrons": "27 σ, 26 π, 8 δ", "spin": 3, "S²": 3.76, "highest_filled_level_eV": -5.13, "dipole_D": 2.25, "next_configuration_eV": 0.47, "starts_tried": 40}, {"distance_Å": 2.0, "screening": -0.000748, "electrons": "27 σ, 26 π, 8 δ", "spin": 3, "S²": 3.76, "highest_filled_level_eV": -4.98, "dipole_D": 2.96, "next_configuration_eV": 0.21, "starts_tried": 44}]}, "convergence_with_the_basis": [{"distance_Å": 0.4, "r²SCAN_eV": {"double_zeta": 2524.0, "triple_zeta": 2506.9, "quadruple_zeta": 2504.7}, "triple_over_quadruple_in_%": 0.1}, {"distance_Å": 0.8, "r²SCAN_eV": {"double_zeta": 283.4, "triple_zeta": 279.9, "quadruple_zeta": 279.3}, "triple_over_quadruple_in_%": 0.2}, {"distance_Å": 1.2, "r²SCAN_eV": {"double_zeta": 36.05, "triple_zeta": 34.95, "quadruple_zeta": 34.84}, "triple_over_quadruple_in_%": 0.3}, {"distance_Å": 1.5, "r²SCAN_eV": {"double_zeta": 5.155, "triple_zeta": 4.702, "quadruple_zeta": 4.678}, "triple_over_quadruple_in_%": 0.5}], "against_VASP": {"about": "How close VASP's PAW files can come. These are other runs than those above: r²SCAN without spin and with Fermi smearing of 0.3 eV, for the pair and its atoms, so that both codes treat spin and occupations alike. The values are free energies. VASP had its PBE-made files, a cubic box of 11 Å and the stated cutoff. Its error is against PySCF with all electrons, and includes those of its frozen cores, its overlapping spheres, its cutoff and its box, and that of PySCF's basis. The box's reached 3.5% in tests with Cs, at 3 eV. VASP's error is given as a percentage only where the all-electron repulsion is over 3 eV. A null is a run that didn't converge or finish, as VASP's may not where its spheres overlap far.", "values": [{"distance_Å": 0.9, "all_electrons_eV": 166.2, "VASP_eV": {"S and Rh at 400 eV": 98.65, "S and Rh_pv at 400 eV": 127.7, "S_h and Rh_sv_GW at 900 eV": 133.6}, "error_in_%": {"S and Rh at 400 eV": -40.7, "S and Rh_pv at 400 eV": -23.2, "S_h and Rh_sv_GW at 900 eV": -19.7}}, {"distance_Å": 1.0, "all_electrons_eV": 98.7, "VASP_eV": {"S and Rh at 400 eV": 66.77, "S and Rh_pv at 400 eV": 81.24, "S_h and Rh_sv_GW at 900 eV": 85.43}, "error_in_%": {"S and Rh at 400 eV": -32.3, "S and Rh_pv at 400 eV": -17.7, "S_h and Rh_sv_GW at 900 eV": -13.4}}, {"distance_Å": 1.1, "all_electrons_eV": 58.79, "VASP_eV": {"S and Rh at 400 eV": 45.46, "S and Rh_pv at 400 eV": 51.69, "S_h and Rh_sv_GW at 900 eV": 54.02}, "error_in_%": {"S and Rh at 400 eV": -22.7, "S and Rh_pv at 400 eV": -12.1, "S_h and Rh_sv_GW at 900 eV": -8.1}}, {"distance_Å": 1.2, "all_electrons_eV": 34.52, "VASP_eV": {"S and Rh at 400 eV": 30.52, "S and Rh_pv at 400 eV": 32.42, "S_h and Rh_sv_GW at 900 eV": 33.07}, "error_in_%": {"S and Rh at 400 eV": -11.6, "S and Rh_pv at 400 eV": -6.1, "S_h and Rh_sv_GW at 900 eV": -4.2}}, {"distance_Å": 1.3, "all_electrons_eV": 19.39, "VASP_eV": {"S and Rh at 400 eV": 19.21, "S and Rh_pv at 400 eV": 19.2, "S_h and Rh_sv_GW at 900 eV": 18.99}, "error_in_%": {"S and Rh at 400 eV": -1.0, "S and Rh_pv at 400 eV": -1.0, "S_h and Rh_sv_GW at 900 eV": -2.1}}, {"distance_Å": 1.4, "all_electrons_eV": 9.85, "VASP_eV": {"S and Rh at 400 eV": 10.5, "S and Rh_pv at 400 eV": 10.06, "S_h and Rh_sv_GW at 900 eV": 9.719}, "error_in_%": {"S and Rh at 400 eV": 6.6, "S and Rh_pv at 400 eV": 2.1, "S_h and Rh_sv_GW at 900 eV": -1.3}}, {"distance_Å": 1.5, "all_electrons_eV": 3.8, "VASP_eV": {"S and Rh at 400 eV": 4.281, "S and Rh_pv at 400 eV": 3.968, "S_h and Rh_sv_GW at 900 eV": 3.732}, "error_in_%": {"S and Rh at 400 eV": 12.7, "S and Rh_pv at 400 eV": 4.4, "S_h and Rh_sv_GW at 900 eV": -1.8}}, {"distance_Å": 1.6, "all_electrons_eV": -0.001, "VASP_eV": {"S and Rh at 400 eV": 0.213, "S and Rh_pv at 400 eV": 0.074, "S_h and Rh_sv_GW at 900 eV": -0.046}}, {"distance_Å": 1.8, "all_electrons_eV": -3.666, "VASP_eV": {"S and Rh at 400 eV": -3.672, "S and Rh_pv at 400 eV": -3.682, "S_h and Rh_sv_GW at 900 eV": -3.685}}, {"distance_Å": 2.0, "all_electrons_eV": -4.634, "VASP_eV": {"S and Rh at 400 eV": -4.671, "S and Rh_pv at 400 eV": -4.655, "S_h and Rh_sv_GW at 900 eV": -4.639}}, {"distance_Å": 2.2, "all_electrons_eV": -4.466, "VASP_eV": {"S and Rh at 400 eV": -4.502, "S and Rh_pv at 400 eV": -4.476, "S_h and Rh_sv_GW at 900 eV": -4.464}}]}, "run_times": ["a free atom's levels in PySCF, in r²SCAN and then Hartree–Fock, to choose its frozen core, 2 runs (1 atoms): 3 to 23 s each on 16 vCPUs (AMD EPYC).", "all-electron runs of a free atom in PySCF: a search of its configurations in r²SCAN, and then LDA, PBE0, ωB97M-V, Hartree–Fock, MP2 and CCSD(T), 2 runs (1 atoms): 8 to 159 s each on 16 vCPUs (Intel Xeon).", "all-electron runs of the pair at each distance in PySCF: a search of its configurations in r²SCAN, and then LDA, PBE0, ωB97M-V, Hartree–Fock, MP2 and CCSD(T) (2 atoms): 1,973 s on 32 vCPUs (AMD EPYC).", "a search of the pair's configurations, in all-electron Hartree–Fock in PySCF (2 atoms): 708 s on 16 vCPUs (AMD EPYC).", "all-electron runs of a free atom in PySCF, from each high-spin filling of its s and d orbitals: r²SCAN, LDA, PBE0, ωB97M-V, Hartree–Fock, MP2 and CCSD(T) (1 atoms): 159 s on 16 vCPUs (AMD EPYC).", "all-electron r²SCAN single points without spin in PySCF, of the pair and its atoms (2 atoms): 81 s on 16 vCPUs (AMD EPYC)."]}